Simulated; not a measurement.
{"formula": "CaMgIr2Ga2", "space_group": "P-3m1", "property": "orbital make-up of the electronic states", "method": {"name": "r²SCAN, with Löwdin's projections of the states", "program": "our DFT code", "known_error": "In our tests on 61 crystals, our DFT code and VASP agreed within 0.05 eV on a centre and 1 point on a share nine times in ten, but another choice of orbitals often changes a share by 10 to 60% of itself, and typically moves a centre by 0.1 eV, or by 0.3 for an early metal's d and 0.7 for a metal's p."}, "notes": ["Our DFT code projects the states on free atoms' orbitals, made orthogonal by Löwdin's method, and our own script averages over energy, so counts and shares are approximate.", "A shell's centre is the mean energy of the middle 80% of its filled states, over all its element's atoms, and its marks are the means around their 10% and 90% points. Its count includes its share of the bonds, so a formally empty shell has one too.", "Energies are from the Fermi level, and states are counted down to −12 eV, or −17 for Ga 4s and Ga 4p. A shell may have gaps between its marks, so its centre is a mean and needn't be a level. Weight in a distant band can pull a mark far out, and the centre too.", "Densities of states are of both spins, and are converged to about 5%, except beside narrow peaks and in dips. Those at the Fermi level are averaged over about 0.1 eV, so beside a steep edge they take in its tail.", "The rest of the states lies in shells that aren't named, such as most elements' outer s, or in no orbital, as between the atoms. Most metals' empty p shells aren't projected on, so their neighbours' counts and shares take in part of that weight.", "The empty d shell of Ca is projected on for the shares, and not for the counts.", "The d shell of Ca is wide enough to take in part of the neighbours' states, so its weight at the Fermi level can be too high.", "These states are calculated without spin–orbit coupling, which would split Ir 5d."], "values": {"filled_shells": {"Ir 5d": {"electrons_per_atom": 8.4, "centre_eV": -2.31, "lower_mark_eV": -4.4, "upper_mark_eV": -0.9}, "Ga 4s": {"electrons_per_atom": 1.4, "centre_eV": -6.68, "lower_mark_eV": -8.6, "upper_mark_eV": -2.1}, "Ga 4p": {"electrons_per_atom": 2.5, "centre_eV": -2.97, "lower_mark_eV": -5.6, "upper_mark_eV": -0.5}}, "states_at_the_fermi_level_per_eV_per_atom": 0.31, "mean_states_per_eV_per_atom_in_ranges_from_the_fermi_level": {"−1.5 to 0 eV": 0.77, "−0.3 to 0 eV": 0.4, "0 to 0.3 eV": 0.27, "0 to 1.5 eV": 0.34}, "shares_at_the_fermi_level_percent": {"Ga 4p": 36, "Ir 5d": 33, "Ca 3d": 12, "Ga 4s": 6, "the rest": 13}, "states_at_the_fermi_level_per_eV_per_atom_of_its_element": {"Ca 3d": 0.23, "Ir 5d": 0.3, "Ga 4s": 0.055, "Ga 4p": 0.33}}, "structure": {"cell": {"a": 4.285, "c": 6.89}, "sites": [["Ca", "1a", 0, 0, 0], ["Mg", "1b", 0, 0, 0.5], ["Ir", "2d", "1/3", "2/3", 0.3385], ["Ga", "2d", "1/3", "2/3", 0.7164]], "relaxed_in": "r²SCAN", "starting_structure": "a calculated one from the Alexandria database"}, "ground_state": {"method": "r²SCAN", "program": "our DFT code", "energy_above_hull_meV_per_atom": 28, "magnetic_order": "none"}, "notes_on_the_results": {"notes": ["Within 1.5 eV of the Fermi level the density of states, per eV and atom and averaged over about 0.1 eV, is highest (1.41) at −1.15 eV. It stays above half of that from −1.48 to −0.93 eV. Within 1.5 eV of the Fermi level it is lowest (0.17) at +0.60 eV."]}, "run_times": {"this_property": ["Our DFT code, r²SCAN single point with density of states, 2 runs (6 atoms, 500 k-points, 3,240-point k-mesh for the density of states): 12 s each on 16 vCPUs (AMD EPYC).", "Of these, the runs added for the analysis of the shells (methods run: r²SCAN) used 3.2 vCPU-minutes.", "Of these, the runs added for the analysis of the Fermi level (methods run: r²SCAN) used 3.2 vCPU-minutes.", "A calculation may also rest on runs that weren't added for it."]}}